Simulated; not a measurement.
{"formula": "As2Te3", "space_group": "P2_1/m", "property": "Seebeck coefficient against doping and temperature", "of": {"carriers": "electrons"}, "method": {"name": "Boltzmann equation at a constant relaxation time, on HSE06's bands without spin–orbit coupling, as our own script fitted them to its levels and r²SCAN's", "program": "The DFT code and BoltzTraP2 26.3.1", "known_error": "In our tests on 16 doped crystals with gaps under 1 eV in r²SCAN, it missed 66 measured coefficients by 20 μV/K in the median, and nine in ten by under 70. Those tests were with spin–orbit coupling."}, "notes": ["BoltzTraP2 interpolated the bands from 627 k-points that symmetry leaves distinct, and misses further points near the edges by about 7 meV.", "The undoped values hang on the gap, and the coefficient above all on the assumption that electrons and holes have the same relaxation time. At 300 K they hold only for a perfect crystal, since a real one's defects can outnumber so few carriers. At 300 K the coefficient can be tens of μV/K off, since the sums count no state over 18 kT from the Fermi level.", "Each mass is that of one parabolic band with as many electrons and the same conductivity or Seebeck coefficient. Those are of the electrons alone, and count the undoped crystal's own among them.", "The values without an axis are for grains of all orientations side by side. In so low a symmetry the axes are the conductivity's principal ones, which are found anew at each doping and temperature.", "While one sign of carrier conducts, the coefficient depends on how the relaxation time changes with energy, and not on its length. The second set of values has scattering in proportion to the density of states, which in doped crystals missed measurements by more, nearly always falling short, and sometimes had the wrong sign.", "Doping only moves the Fermi level in the static crystal's bands, which is crude at 10²¹ per cm³. Phonon drag and polarons are left out, and whether the crystal can be so doped or so heated isn't calculated.", "The remaining notes are on the crystal's structure and ground state.", "A real form can lie above another if it is made at high pressure or temperature. DFT can also misrank two forms, as r²SCAN puts rutile above anatase, and hcp Co above bcc.", "With spin–orbit coupling a gap in r²SCAN+rVV10 is usually too narrow, so it needn't be nearer the real one than the gap without."], "caution": "Some of these results are doubtful; see the notes after them.", "values": {"net_doping_per_cm3": [1e+18, 1e+19, 1e+20, 1e+21], "seebeck_coefficient_microvolt_per_K": {"300 K": [-377, -205, -106, -35], "600 K": [-529, -349, -188, -68], "900 K": [-201, -390, -249, -98]}, "seebeck_coefficient_with_scattering_by_density_of_states_microvolt_per_K": {"300 K": [-278, -103, -13, 10], "600 K": [-403, -215, -60, 15], "900 K": [-289, -285, -120, 1]}, "seebeck_coefficient_by_axis_microvolt_per_K": {"best conducting": {"300 K": [-373, -200, -107, -35], "600 K": [-531, -347, -191, -69], "900 K": [-170, -389, -251, -98]}, "second": {"300 K": [-383, -211, -107, -34], "600 K": [-533, -354, -187, -63], "900 K": [-292, -400, -245, -91]}, "third": {"300 K": [-374, -202, -100, -35], "600 K": [-514, -344, -184, -76], "900 K": [-106, -368, -252, -113]}}, "conductivity_over_relaxation_time_1e18_per_ohm_m_s": {"300 K": [0.23, 2.2, 17, 77], "600 K": [0.16, 1.5, 13, 67], "900 K": [0.46, 1.1, 9.4, 57]}, "conductivity_over_relaxation_time_by_axis_1e18_per_ohm_m_s": {"best conducting": {"300 K": [0.3, 2.7, 21, 98], "600 K": [0.2, 1.9, 16, 86], "900 K": [0.59, 1.4, 12, 73]}, "second": {"300 K": [0.27, 2.6, 20, 94], "600 K": [0.2, 1.9, 16, 82], "900 K": [0.5, 1.4, 11, 68]}, "third": {"300 K": [0.13, 1.2, 9.0, 38], "600 K": [0.088, 0.82, 6.8, 35], "900 K": [0.29, 0.62, 5.0, 31]}}, "undoped_seebeck_coefficient_microvolt_per_K": {"300 K": -508, "600 K": -233, "900 K": -119}, "undoped_seebeck_coefficient_with_scattering_by_density_of_states_microvolt_per_K": {"300 K": -939, "600 K": -443, "900 K": -263}, "undoped_seebeck_coefficient_by_axis_microvolt_per_K": {"best conducting": {"300 K": -409, "600 K": -176, "900 K": -78}, "second": {"300 K": -775, "600 K": -394, "900 K": -226}, "third": {"300 K": -250, "600 K": -83, "900 K": -27}}, "undoped_conductivity_over_relaxation_time_1e18_per_ohm_m_s": {"300 K": 2.3e-05, "600 K": 0.03, "900 K": 0.43}, "undoped_conductivity_over_relaxation_time_by_axis_1e18_per_ohm_m_s": {"best conducting": {"300 K": 2.7e-05, "600 K": 0.038, "900 K": 0.56}, "second": {"300 K": 2.5e-05, "600 K": 0.032, "900 K": 0.45}, "third": {"300 K": 1.6e-05, "600 K": 0.02, "900 K": 0.28}}, "undoped_carriers_of_each_sign_per_cm3": {"300 K": 70000000000000.0, "600 K": 1.3e+17, "900 K": 2.6e+18}, "fermi_level_above_the_conduction_band_bottom_eV": {"300 K": [-0.04, 0.03, 0.14, 0.3], "600 K": [-0.17, -0.05, 0.09, 0.28], "900 K": [-0.26, -0.17, 0.02, 0.25]}, "conductivity_mass_in_electron_masses": {"300 K": [0.12, 0.13, 0.17, 0.37], "600 K": [0.18, 0.18, 0.22, 0.42], "900 K": [0.27, 0.27, 0.3, 0.49]}, "seebeck_mass_in_electron_masses": {"300 K": [0.4, 0.46, 0.83, 1.2], "600 K": [0.73, 0.75, 0.93, 1.2], "900 K": [0.97, 0.98, 1.0, 1.2]}, "highest_power_factor_over_relaxation_time_1e10_W_per_m_K2_s": {"300 K": 20, "600 K": 50, "900 K": 72}, "doping_at_that_power_factor_per_cm3": {"300 K": 2e+20, "600 K": 2e+20, "900 K": 3e+20}, "seebeck_coefficient_at_that_power_factor_microvolt_per_K": {"300 K": -88, "600 K": -138, "900 K": -164}, "with_a_coefficient_of_at_least_100_microvolt_per_K": {"highest_power_factor_over_relaxation_time_1e10_W_per_m_K2_s": {"300 K": 19}, "doping_at_that_power_factor_per_cm3": {"300 K": 1e+20}, "seebeck_coefficient_at_that_power_factor_microvolt_per_K": {"300 K": -101}}, "gap_of_these_bands_eV": 0.62}, "structure": {"cell": {"a": 7.008, "b": 16.234, "c": 10.328, "beta": 103.06}, "sites": [["As", "2e", 0.386, 0.25, 0.2093], ["As", "2e", 0.6016, 0.25, 0.8171], ["As", "4f", 0.1007, 0.1293, 0.821], ["As", "4f", 0.1053, 0.6209, 0.8076], ["As", "4f", 0.4005, 0.5091, 0.177], ["Te", "2a", 0, 0, 0], ["Te", "2e", 0.208, 0.25, 0.6577], ["Te", "2e", 0.7707, 0.25, 0.3475], ["Te", "2e", 0.9923, 0.25, 0.9927], ["Te", "4f", 0.2181, 0.0007, 0.6581], ["Te", "4f", 0.2716, 0.1243, 0.3479], ["Te", "4f", 0.2895, 0.6249, 0.342], ["Te", "4f", 0.4941, 0.1256, 0.993]], "relaxed_in": "r²SCAN+rVV10", "starting_structure": "a calculated one from the Materials Project"}, "ground_state": {"method": "r²SCAN+rVV10", "program": "dft", "energy_above_hull_meV_per_atom": 16, "magnetic_order": "none"}, "notes_on_the_results": {"notes": ["The bands are r²SCAN's, corrected by a fit to HSE06's own levels at 46 k-points. Near the edges the fit misses a point that is left out of it by about 6 meV, on average.", "The bands have a gap of 0.62 eV, against a gap of 0.41 eV in r²SCAN. HSE06 was made self-consistent on a thin k-mesh, which can widen a narrow gap by about 0.05 eV.", "Within 0.3 eV of their bottom, the conduction bands have minima at a point near k = (0.1, 0.37, −0.42) (4 valleys), at a point near k = (0.2, 0, 0.33) (2 valleys, 0.03 eV higher), at Γ (one valley, 0.09 eV higher), at a point near k = (0.35, 0.46, −0.11) (2 valleys, shared by 2 bands, 0.11 eV higher) and further off at other points. Here k is in the reciprocal axes of the conventional cell. Valleys with a barrier of under 15 meV between them count as one.", "These bands leave out spin–orbit coupling, which in so large a cell could need more than the 108 GiB of memory that we gave a run. It would change the coefficient wherever it splits or moves a band's edge. In the DFT code's r²SCAN, the bands have a gap of 0.28 eV with it, and a gap of 0.41 eV without.", "The undoped crystal's own electrons and holes change the coefficient by 10 μV/K or more up to 10¹⁸ per cm³ at 600 K and up to 10¹⁹ at 900 K, and the second set's often at heavier doping and lower temperature too. Those values hang on the gap, and on giving electrons and holes the same relaxation time.", "The highest power factor is sought among the dopings of 10¹⁷ to 10²¹ per cm³ that give the coefficient the carriers' own sign, and leave the Fermi level within 0.5 eV of the gap. At 300 K its coefficient is under 100 μV/K in size, so the carriers' own conduction of heat would leave a poor thermoelectric.", "The remaining notes are on the crystal's structure and ground state.", "The crystal lies 16 meV per atom above another structure of this formula, a measured one (COD 9017478) in space group C2/m, whose strongest bonds, judged by their lengths, form chains.", "The ground state's band edges weren't searched for again with spin–orbit coupling, so its gap with that may be too wide.", "In r²SCAN+rVV10, a gap as narrow as this crystal's is often half the real one, or less."]}, "run_times": {"this_property": ["r²SCAN single point (40 atoms, 12 k-points): 56 s on 4 vCPUs (Intel Xeon 6975P-C).", "r²SCAN single point (40 atoms, 40 k-points): 37 s on 16 vCPUs (AMD EPYC).", "r²SCAN single point with band energies, 3 runs (40 atoms, 24 k-points): from 5 s (bands at 75 k-points) to 5 s (bands at 94 k-points) on one H100 GPU, summing to 15 s.", "r²SCAN single point with band energies (40 atoms, 24 k-points, bands at 34 k-points): 1.8 min on 4 vCPUs (AMD EPYC 9R45).", "r²SCAN single point with band energies, 20 runs (40 atoms, 24 k-points): from 22 s (bands at 4 k-points) to 79 s (bands at 43 k-points) on 16 vCPUs (AMD EPYC), summing to 18 min.", "Gaussian-process model of a hybrid's correction to the bands, 4 runs: 8 to 11 s each on 4 vCPUs (AMD EPYC), summing to 38 s.", "HSE06 single point with band energies, 7 runs (40 atoms, 6 k-points, bands at 6 k-points, light settings): 54 to 64 s each on 32 vCPUs (AMD EPYC), summing to 6.8 min.", "BoltzTraP2, band interpolation and Boltzmann transport (40 atoms, 36 bands, 627 irreducible k-points): 16 s on 4 vCPUs (AMD EPYC).", "BoltzTraP2, band interpolation and search for valleys (40 atoms, 36 bands, 627 irreducible k-points): 11 s on 4 vCPUs (AMD EPYC).", "Together these used 8.9 vCPU-hours and 15 s of an H100."]}}